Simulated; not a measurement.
{"formula": "Ce3Ta2N6", "space_group": "I4/mmm", "property": "band gap", "method": {"name": "HSE06, without phonons or spin–orbit coupling", "program": "dft", "known_error": "In our tests HSE06 left no gap in two magnets that are measured to have one of about 1 eV or more."}, "notes": ["The calculation keeps the crystal's symmetry, so it could miss a gap that needs orbitals or charges to order, or atoms to pair.", "The remaining notes are on the crystal's structure and ground state.", "r²SCAN leaves the 4f electron of trivalent Ce at the Fermi level, which can make an insulator a metal. A partly filled 4f shell has several states in r²SCAN, and a calculation can end in one that is up to 0.1 eV per atom above the lowest.", "r²SCAN can give a metal moments that are too large, or that the real one lacks, and can choose the wrong order."], "caution": "The crystal's structure or ground state is in some doubt; see the notes after the results.", "values": {"band_gap_eV": 0.0}, "structure": {"cell": {"a": 4.031, "c": 19.822}, "sites": [["Ce", "2a", 0, 0, 0], ["Ce", "4e", 0, 0, 0.182], ["Ta", "4e", 0, 0, 0.3996], ["N", "4e", 0, 0, 0.3011], ["N", "8g", 0, 0.5, 0.0834]], "relaxed_in": "r²SCAN", "starting_structure": "a calculated one from the Materials Project"}, "ground_state": {"method": "r²SCAN", "program": "dft", "energy_above_hull_meV_per_atom": 0, "band_gap_eV": 0.0, "band_gap_with_spin_orbit_eV": 0.0, "magnetic_order": "ferromagnetic", "kind_of_order_is_decided_in_this_method": false}, "notes_on_the_results": {"notes": ["Neither spin has a gap at the Fermi level in HSE06.", "The remaining notes are on the crystal's structure and ground state.", "The magnetic order is undecided, since the lowest states are too close to rank with confidence."]}, "run_times": {"this_property": ["HSE06 single point with band energies, with its SCF unconverged, 2 runs (11 atoms, 140 k-points, bands at 9 k-points, spin-polarised): 75 s to 2.3 min each on 16 vCPUs (AMD EPYC).", "PBEsol+U single point, 2 runs (11 atoms, 20 k-points, spin-polarised): 12 to 20 s each on 4 vCPUs (Intel Xeon).", "PBEsol+U search for the lowest filling of the orbitals (11 atoms, 20 k-points, spin-polarised, light settings): 82 s on 4 vCPUs (Intel Xeon Platinum 8259CL).", "HSE06 single point with band energies (11 atoms, 140 k-points, bands at 9 k-points, spin-polarised): 14 min on 16 vCPUs (AMD EPYC).", "Together these used 4.8 vCPU-hours."]}}